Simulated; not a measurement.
{"formula": "CdFe2O4", "space_group": "Fd-3m", "property": "relaxed structure and ground state", "method": {"name": "AM05", "program": "VASP 6.6.1", "in_general": "The crystal is relaxed with density functional theory in VASP, a plane-wave PAW code, using AM05, a GGA functional, with spin. DFT starts from a learned potential's guess (PET-MAD or PET-OMat) where that lies near the starting structure, and from the starting structure too where the guess goes far. A few collinear magnetic orders are tried wherever a moment survives, and the relaxation keeps the starting symmetry unless such an order lowers it. All this is at 0 K, for perfectly ordered crystals, without zero-point energy, spin–orbit coupling, a Hubbard U or long-range dispersion forces. VASP gives the energies, forces and stresses, and our own optimiser moves the atoms and the cell, with the stress corrected for the finite cutoff."}, "caution": "Some of these results are doubtful; see the notes after them.", "structure": {"origin_choice": 2, "cell": {"a": 8.654}, "sites": [["Cd", "8a", 0.125, 0.125, 0.125], ["Fe", "16d", 0.5, 0.5, 0.5], ["O", "32e", 0.2681, 0.2681, 0.2681]], "relaxed_in": "AM05", "starting_structure": "a calculated one from the Materials Project", "before_relaxation": {"space_group": "Fd-3m", "origin_choice": 2, "cell": {"a": 8.736}, "sites": [["Cd", "8a", 0.125, 0.125, 0.125], ["Fe", "16d", 0.5, 0.5, 0.5], ["O", "32e", 0.2672, 0.2672, 0.2672]]}}, "values": {"volume_Å3_per_atom": 11.57, "density_g_per_cm3": 5.9, "band_gap_eV": 0.34, "least_direct_gap_eV": 0.41, "magnetic_order": "antiferromagnetic", "net_spin_moment_μB_per_formula_unit": 0.0, "largest_atomic_spin_moment_μB": 3.5}, "notes_on_the_results": {"notes": ["Relaxed CdFe₂O₄: space group Fd-3m, 14 atoms in the primitive cell, 11.57 Å³ per atom, 5.90 g/cm³", "Neighbours: Cd has 4 O at 2.15 Å [CdO₄ tetrahedron]. Fe has 6 O at 2.02 Å [FeO₆ octahedron, angles 81 to 99°]. O has 3 Fe at 2.02 Å and 1 Cd at 2.15 Å. The shortest Fe–Fe distance is 3.06 Å, Cd–Fe 3.59 Å and Cd–Cd 3.75 Å.", "Elemental O couldn't be calculated in AM05, so there is no formation energy.", "Magnetism: undecided, since the states that were compared may fill their orbitals differently. The results here are for the one that ends lowest, which is antiferromagnetic, with no net moment. Spins are opposed in 2/3 of the Fe–Fe pairs at 3.06 Å. The spins form (210) layers 1.0 Å apart, two up and two down. The moments within atomic spheres, whose radii are about 0.4 of each atom's shortest bond and so grow with it, are Fe ±3.50, O ±0.06 μB.", "This is the lowest state found from 15 collinear starts. On the structure relaxed from parallel spins, rougher runs with fewer k-points give the states these energies in meV per Fe, by the share of Fe–Fe pairs that are opposed: this order (2/3 at 3.06 Å and 1/3 at 5.31 Å), −176; 2/3 at 3.06 Å and 2/3 at 5.31 Å, −158; half at 3.06 Å and half at 5.31 Å, −113; 1/3 at 3.06 Å and 2/3 at 5.31 Å, −107; parallel, 0. With each relaxed and with the full k-points, this state lies 23 meV per Fe below parallel spins. The list leaves out the state without moments, which lies at +411. In the list, the states at −158, −113, −107 and 0 are metals.", "The starting symmetry leaves electrons in a partly filled degenerate level, which this order's lower symmetry splits. Parallel spins weren't found with it split alike, so the difference between the two isn't a coupling of spins alone, and isn't counted as one.", "This order strains the crystal by up to 1.2% and shifts atoms by up to 0.02 Å, which is averaged out in the structure above. Before that averaging, Fe has 6 O (4 at 2.01 and 2 at 2.04 Å).", "The list's differences are far larger than the final runs', so its states probably have other fillings of the orbitals, and those differences aren't couplings of the spins.", "Band gap (AM05): 0.34 eV, indirect. The least direct gap is 0.41 eV. That is in the zone of the magnetic cell, which is twice as large as the crystal's primitive cell and folds its bands."]}, "run_times": {"this_calculation": ["VASP, AM05 single point, 18 runs (14 atoms): from 25 s (5×5×5 k-mesh, light settings) to 6.6 min (7×7×7 k-mesh, spin-polarised) on 16 vCPUs, summing to 26 min.", "VASP, AM05 single point, 5 runs (28 atoms, spin-polarised): from 2.5 min (54 k-points, light settings) to 26 min (64 k-points) on 32 vCPUs (AMD EPYC), summing to 42 min.", "The learned potential PET-OMat, finite-difference Hessian to precondition DFT's relaxation, 6 runs: from 6 s to 11 s (both of those: 14 atoms) on 4 vCPUs (AMD EPYC), summing to 57 s.", "VASP, AM05 relaxation, 5 runs (14 atoms): from 2.4 min (5×5×5 k-mesh, 5 steps) to 52 min (5×5×5 k-mesh, spin-polarised, 19 steps) on 16 vCPUs, summing to 74 min.", "VASP, AM05 relaxation (28 atoms, 36 k-points, spin-polarised, 5 steps): 20 min on 32 vCPUs (AMD EPYC).", "VASP, AM05 single point with band energies (28 atoms, 64 k-points, bands at 90 k-points, spin-polarised): 26 min on 32 vCPUs (AMD EPYC).", "Together these used 74 vCPU-hours."]}}